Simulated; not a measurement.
{"material": "amorphous Si₅₄C₂₇H₁₉ at 2.405 g/cm³", "family": "covalent amorphous films", "design": {"base": "Si", "second": "C", "second_percent": 27, "third": "H", "third_percent": 19, "fourth": null, "fourth_percent": 0, "packing": 102}, "nominal_atomic_percent": {"C": 27.0, "H": 19.0, "Si": 54.0}, "method": "One cell of this glass, which learned potentials quenched from the melt and DFT then relaxed. One cell's values scatter about the glass's. Springs hindered gas molecules from forming while it was hot, and where there is Si they also hinder any O from bonding to C or H. The density is an input. So fast a quench leaves far more dangling bonds than a real film has, and the composition may really crystallise or unmix. VASP then calculated the cells in r²SCAN+rVV10 at one k-point, without spin. A cell counts as relaxed if no force is over 0.15 eV/Å. A learned potential proposes how the ions follow a strain or a field, and directions in which it slides are pinned. That can leave one cell's modulus a fifth too high. The moduli are Voigt's averages, an upper bound. Neighbours are counted within 0.4 Å of the sum of their covalent radii but not across four-membered rings, and their means are over the atoms other than hydrogen. The mean bond length averages each kind of bond's median, and leaves out bonds to hydrogen. The formation energy is from the elements' crystals and molecules, whose runs had their own cutoff and k-meshes, with no correction. The electrons' responses are plain r²SCAN's. The spectrum is of independent electrons on a finer mesh, with the empty bands raised by HSE06's shift. The index is at 633 nm, from ε∞ in a finite field, with that spectrum's dispersion. A defect's absorption can pull a cell's index below √ε∞.", "check_against_measurements": {"summary": "Against measurements on deposited films, at their measured densities, this method's mean error, and its root-mean-square error in a change, were: Young's modulus 15% high and 31% (9 cases, and 4 with no value); index 31% high and 76% (10 cases, and 7 with no value); dielectric constant κ 4% low and 23% (13 cases, and 1 with no value). Over amorphous materials of all sorts, they were 1% high and 2% for 50 bond lengths, and 1% high and 13% for 53 coordination numbers. The index did no better than predicting no change. No formation energy or thermal conductivity was compared.", "properties": {"Young's modulus": {"bar": "missed, with an error in a change of 31%, against a bar of 22% and 143% for predicting no change", "least_change_taken_as_resolved": "37%"}, "dielectric constant κ": {"bar": "missed, with an error in a change of 23%, against a bar of 15% and 40% for predicting no change", "least_change_taken_as_resolved": "27%"}, "mean bond length": {"bar": "missed, with an error in a change of 2.7% among films, against a bar of 2% and 22% for predicting no change", "least_change_taken_as_resolved": "4%"}, "mean coordination number": {"bar": "missed, with an error in a change of 13% (15% among films), against a bar of 10% and 69% for predicting no change", "least_change_taken_as_resolved": "17%"}}, "failed": {"refractive index": "an error in a change of 76%, against a bar of 3.5% and 18% for predicting no change"}}, "atoms_in_the_cell": {"C": 31, "H": 22, "Si": 62}, "density_g_per_cm3": 2.405, "youngs_modulus_gpa": 136.9, "mean_coordination": 3.989, "mean_bond_length_angstrom": 2.097, "formation_energy_ev_per_atom": 0.173, "pressure_gpa": -0.379, "bulk_modulus_gpa": 84.106, "shear_modulus_gpa": 55.708, "failures": [], "structure_from_the_learned_potential": {"cubic_cell_side_angstrom": 11.382, "positions_angstrom": {"C": [[8.815, 1.842, 7.969], [5.09, 10.758, 6.671], [6.402, 10.406, 9.246], [10.102, 1.752, 11.111], [8.803, 7.63, 5.324], [6.229, 4.563, 10.213], [11.353, 4.097, 10.081], [2.086, 0.246, 6.495], [0.291, 5.617, 6.445], [1.719, 5.04, 6.287], [4.75, 4.748, 6.611], [6.973, 9.985, 4.233], [0.618, 0.807, 9.047], [4.111, 2.473, 10.825], [2.736, 2.711, 8.148], [7.347, 4.318, 7.043], [7.133, 1.527, 10.646], [4.933, 10.956, 0.473], [6.978, 7.401, 9.336], [6.114, 5.256, 7.145], [5.637, 2.029, 8.225], [7.913, 8.042, 8.297], [1.952, 0.637, 0.437], [8.195, 10.572, 6.627], [4.042, 6.702, 8.626], [9.251, 10.752, 9.513], [7.045, 10.686, 2.862], [4.269, 8.24, 8.48], [6.626, 1.759, 5.458], [1.149, 3.319, 10.68], [3.522, 11.263, 9.241]], "H": [[1.605, 8.336, 7.185], [9.489, 2.699, 7.875], [11.062, 3.636, 9.119], [4.841, 4.622, 5.523], [11.02, 5.271, 5.639], [10.616, 10.912, 7.362], [0.928, 6.403, 8.885], [7.882, 7.084, 5.521], [6.34, 6.155, 6.553], [8.075, 4.621, 7.805], [7.531, 7.19, 10.254], [8.905, 7.589, 8.309], [7.515, 7.857, 7.3], [9.242, 10.172, 10.445], [7.561, 0.254, 3.079], [1.471, 10.723, 6.47], [9.943, 6.032, 9.019], [11.203, 5.291, 7.37], [9.226, 7.232, 4.401], [7.863, 4.498, 6.092], [0.247, 6.707, 6.44], [9.503, 7.426, 6.132]], "Si": [[5.748, 7.253, 1.197], [4.547, 8.952, 6.668], [0.878, 9.105, 10.139], [6.582, 11.121, 10.97], [5.695, 8.723, 9.621], [1.611, 1.479, 2.104], [10.63, 4.191, 2.138], [5.79, 2.692, 9.967], [5.549, 8.731, 4.502], [1.49, 3.748, 1.103], [4.018, 3.405, 1.107], [9.442, 0.529, 6.791], [1.584, 3.309, 6.892], [3.844, 10.128, 3.625], [3.151, 9.386, 9.548], [2.812, 3.498, 9.836], [3.683, 11.359, 5.591], [3.626, 0.656, 10.982], [9.475, 2.418, 3.275], [2.475, 8.071, 5.982], [4.999, 5.303, 0.147], [6.664, 11.203, 5.705], [3.306, 5.992, 6.924], [10.658, 10.081, 4.183], [7.096, 5.176, 3.423], [1.995, 4.883, 4.347], [8.82, 1.205, 9.785], [5.348, 6.707, 3.4], [3.07, 6.538, 2.923], [5.307, 11.304, 2.271], [3.215, 5.853, 10.163], [4.652, 1.992, 5.133], [5.606, 2.234, 2.391], [9.484, 8.172, 1.535], [7.967, 6.326, 1.494], [2.374, 8.862, 2.391], [7.136, 2.445, 7.192], [8.099, 10.231, 1.284], [4.486, 9.102, 0.228], [11.328, 7.453, 0.142], [7.399, 2.35, 0.921], [7.984, 9.938, 8.382], [5.899, 5.895, 8.883], [9.951, 3.629, 11.262], [11.212, 11.242, 2.292], [0.586, 1.523, 10.676], [0.378, 6.075, 3.118], [9.391, 0.976, 1.312], [11.026, 10.724, 8.965], [7.223, 2.804, 3.967], [2.704, 2.618, 3.915], [5.178, 0.129, 8.359], [4.329, 2.95, 7.21], [1.265, 10.286, 0.744], [1.819, 6.174, 0.961], [10.552, 1.005, 4.849], [11.219, 5.932, 9.782], [7.783, 4.517, 11.344], [2.218, 0.849, 8.264], [0.908, 8.275, 4.121], [1.265, 1.593, 5.484], [8.582, 9.47, 5.087]]}}, "structure_relaxed_by_dft": {"cubic_cell_side_angstrom": 11.382, "positions_angstrom": {"C": [[8.824, 1.843, 7.969], [5.091, 10.746, 6.68], [6.415, 10.418, 9.247], [10.107, 1.735, 11.119], [8.827, 7.617, 5.327], [6.222, 4.582, 10.207], [11.356, 4.095, 10.042], [2.102, 0.22, 6.498], [0.258, 5.62, 6.476], [1.693, 5.038, 6.299], [4.756, 4.767, 6.606], [6.968, 9.98, 4.24], [0.608, 0.852, 9.017], [4.119, 2.483, 10.825], [2.75, 2.704, 8.141], [7.359, 4.331, 7.052], [7.146, 1.536, 10.674], [4.947, 10.975, 0.476], [6.985, 7.406, 9.324], [6.132, 5.282, 7.115], [5.644, 2.031, 8.232], [7.912, 8.047, 8.266], [1.952, 0.645, 0.45], [8.202, 10.578, 6.632], [4.031, 6.683, 8.638], [9.262, 10.756, 9.515], [7.046, 10.674, 2.855], [4.282, 8.238, 8.463], [6.631, 1.761, 5.453], [1.145, 3.314, 10.673], [3.529, 11.264, 9.259]], "H": [[1.564, 8.357, 7.22], [9.503, 2.704, 7.88], [11.087, 3.629, 9.068], [4.819, 4.627, 5.513], [10.986, 5.31, 5.655], [10.664, 10.835, 7.329], [0.924, 6.439, 8.859], [7.914, 7.046, 5.515], [6.373, 6.177, 6.516], [8.081, 4.619, 7.834], [7.548, 7.191, 10.24], [8.893, 7.561, 8.233], [7.472, 7.896, 7.276], [9.247, 10.172, 10.45], [7.573, 0.245, 3.064], [1.484, 10.694, 6.478], [9.941, 6.045, 8.987], [11.16, 5.267, 7.392], [9.238, 7.264, 4.374], [7.906, 4.491, 6.105], [0.249, 6.714, 6.516], [9.549, 7.392, 6.115]], "Si": [[5.709, 7.262, 1.253], [4.54, 8.934, 6.669], [0.877, 9.11, 10.127], [6.599, 11.135, 10.971], [5.707, 8.73, 9.614], [1.608, 1.481, 2.131], [10.595, 4.158, 2.086], [5.791, 2.699, 9.972], [5.539, 8.711, 4.506], [1.46, 3.759, 1.108], [4.021, 3.443, 1.108], [9.455, 0.527, 6.806], [1.559, 3.3, 6.909], [3.853, 10.12, 3.635], [3.158, 9.382, 9.561], [2.816, 3.49, 9.837], [3.701, 11.353, 5.591], [3.63, 0.67, 10.991], [9.444, 2.37, 3.217], [2.448, 8.095, 6.021], [5.012, 5.326, 0.17], [6.662, 11.2, 5.715], [3.288, 5.991, 6.948], [10.623, 10.079, 4.2], [7.186, 5.238, 3.47], [1.946, 4.894, 4.318], [8.824, 1.208, 9.795], [5.337, 6.666, 3.463], [3.091, 6.502, 2.927], [5.307, 11.3, 2.273], [3.226, 5.839, 10.188], [4.648, 1.992, 5.13], [5.56, 2.241, 2.399], [9.505, 8.17, 1.537], [7.923, 6.387, 1.458], [2.345, 8.835, 2.469], [7.143, 2.453, 7.199], [8.106, 10.229, 1.273], [4.527, 9.108, 0.205], [11.289, 7.462, 0.098], [7.369, 2.422, 0.939], [7.995, 9.942, 8.389], [5.9, 5.909, 8.865], [9.936, 3.628, 11.217], [11.253, 11.19, 2.318], [0.59, 1.529, 10.673], [0.316, 6.056, 3.077], [9.426, 0.908, 1.303], [11.028, 10.752, 8.967], [7.216, 2.816, 3.945], [2.684, 2.618, 3.92], [5.178, 0.126, 8.365], [4.344, 2.959, 7.201], [1.303, 10.274, 0.757], [1.802, 6.156, 0.938], [10.551, 1.002, 4.855], [11.221, 5.932, 9.751], [7.795, 4.546, 11.325], [2.235, 0.84, 8.267], [0.872, 8.283, 4.181], [1.267, 1.568, 5.502], [8.563, 9.456, 5.109]]}}, "run_times": ["melt and quenches on learned NEPs in LAMMPS, and an anneal on PET-MAD-S 1.6, 6 runs (115 to 118 atoms): 3,533 to 3,775 s each on 4 vCPUs (Intel Xeon).", "r²SCAN+rVV10 relaxation in VASP, 6 runs (115 to 118 atoms): 389 to 683 s each on 16 vCPUs (AMD EPYC, Intel Xeon).", "r²SCAN response to a field in VASP, 4 runs (115 to 118 atoms): 1,669 to 3,164 s each on 16 vCPUs (AMD EPYC).", "r²SCAN+rVV10 force constants in VASP, 4 runs (115 to 118 atoms): 398 to 595 s each on 16 vCPUs (AMD EPYC).", "r²SCAN+rVV10 elastic constants in VASP, 6 runs (115 to 118 atoms): 633 to 1,071 s each on 16 vCPUs (AMD EPYC, Intel Xeon).", "HSE06 levels in VASP, 4 runs (115 to 118 atoms): 100 to 148 s each on 16 vCPUs (AMD EPYC).", "r²SCAN optical spectrum in VASP, 4 runs (115 to 118 atoms): 364 to 480 s each on 16 vCPUs (AMD EPYC, Intel Xeon)."]}